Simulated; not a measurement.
{"formula": "SrAl2O4", "space_group": "P2_1", "property": "relaxed structure and ground state", "method": {"name": "AM05", "program": "VASP 6.6.1", "in_general": "The crystal is relaxed with density functional theory in VASP, a plane-wave PAW code, using AM05, a GGA functional, with spin. DFT starts from a learned potential's guess (PET-MAD or PET-OMat) where that lies near the starting structure, and from the starting structure too where the guess goes far. A few collinear magnetic orders are tried wherever a moment survives, and the relaxation keeps the starting symmetry unless such an order lowers it. All this is at 0 K, for perfectly ordered crystals, without zero-point energy, spin–orbit coupling, a Hubbard U or long-range dispersion forces. VASP gives the energies, forces and stresses, and our own optimiser moves the atoms and the cell, with the stress corrected for the finite cutoff."}, "values": {"volume_Å3_per_atom": 13.8, "density_g_per_cm3": 3.53, "band_gap_eV": 4.32, "least_direct_gap_eV": 4.41, "magnetic_order": "none"}, "structure": {"cell": {"a": 5.175, "b": 8.835, "c": 8.468, "beta": 93.59}, "sites": [["Sr", "2a", 0.1997, 0, 0.029], ["Sr", "2a", 0.2532, 0.9927, 0.4858], ["Al", "2a", 0.2014, 0.3218, 0.3196], ["Al", "2a", 0.2198, 0.3225, 0.7083], ["Al", "2a", 0.274, 0.6528, 0.2005], ["Al", "2a", 0.2867, 0.6601, 0.8107], ["O", "2a", 0.0609, 0.1947, 0.8281], ["O", "2a", 0.0939, 0.8253, 0.7981], ["O", "2a", 0.0973, 0.507, 0.7346], ["O", "2a", 0.1145, 0.2741, 0.5123], ["O", "2a", 0.3495, 0.5008, 0.329], ["O", "2a", 0.3585, 0.6041, 0.0087], ["O", "2a", 0.4112, 0.1747, 0.2708], ["O", "2a", 0.4384, 0.8209, 0.2643]], "relaxed_in": "AM05", "starting_structure": "a measured one from the Crystallography Open Database", "before_relaxation": {"space_group": "P2_1", "cell": {"a": 5.163, "b": 8.816, "c": 8.447, "beta": 93.42}, "sites": [["Sr", "2a", 0.202, 0, 0.0292], ["Sr", "2a", 0.2507, 0.9929, 0.4905], ["Al", "2a", 0.2025, 0.3222, 0.3191], ["Al", "2a", 0.2236, 0.3244, 0.7087], ["Al", "2a", 0.2713, 0.6535, 0.2003], ["Al", "2a", 0.2842, 0.6615, 0.8105], ["O", "2a", 0.064, 0.1959, 0.826], ["O", "2a", 0.094, 0.8239, 0.794], ["O", "2a", 0.102, 0.5089, 0.735], ["O", "2a", 0.124, 0.2739, 0.513], ["O", "2a", 0.345, 0.4999, 0.327], ["O", "2a", 0.349, 0.6049, 0.01], ["O", "2a", 0.411, 0.1769, 0.264], ["O", "2a", 0.436, 0.8189, 0.265]]}}, "measured": ["Measured at an unlisted temperature: a = 5.163 Å, b = 8.816 Å, c = 8.447 Å and β = 93.42° (Zeitschrift für anorganische und allgemeine Chemie, 1981; COD 2002284). The relaxed volume is 0.7% larger. In the measured cell, the relaxed fractional coordinates put every atom within 0.06 Å of its measured place."], "notes_on_the_results": {"notes": ["Relaxed SrAl₂O₄: space group P2_1, 28 atoms in the primitive cell, 13.80 Å³ per atom, 3.53 g/cm³", "Neighbours: Sr1 has 7 O at 2.49 to 3.03 Å [1 more O at 3.28 Å]. Sr2 has 7 O (6 at 2.51 to 2.71 and 1 at 3.18 Å) [2 more O at 3.58 to 3.60 Å]. Al1, Al2, Al3 and Al4 have 4 O at 1.75 to 1.78 Å [AlO₄ tetrahedron, angles 102 to 115°]. O1 and O5 have 2 Al at 1.76 to 1.77 Å (123 to 125° apart) and 1 Sr at 2.49 to 2.51 Å. O2 and O6 have 2 Al at 1.76 to 1.77 Å (119 to 139° apart) and 2 Sr (1 at 2.50 to 2.52 and 1 at 3.03 to 3.18 Å). O3, O4, O7 and O8 have 2 Al at 1.75 to 1.78 Å (120 to 137° apart) and 2 Sr at 2.52 to 2.77 Å. The shortest Al–Al distance is 3.05 Å, Sr–Al 3.23 Å and Sr–Sr 3.86 Å.", "Elemental O couldn't be calculated in AM05, so there is no formation energy.", "Magnetism: no moments survive from a start with parallel spins.", "Band gap (AM05): 4.32 eV, indirect, from the zone-boundary point k = (0.5, 0, 0) to Γ. The least direct gap is 4.41 eV, at Γ. Here k is in the reciprocal axes of the conventional cell."]}, "run_times": {"this_calculation": ["The learned potential PET-MAD, first guess at the structure, which DFT may not use (28 atoms): 14 s on 4 vCPUs (Intel Xeon).", "VASP, AM05 single point, 2 runs (28 atoms): 95 s (12 k-points, spin-polarised, light settings) and 2.1 min (54 k-points) on 32 vCPUs (AMD EPYC).", "The learned potential PET-OMat, finite-difference Hessian to precondition DFT's relaxation (28 atoms): 14 s on 4 vCPUs (Intel Xeon).", "VASP, AM05 relaxation (28 atoms, 12 k-points, 3 steps): 3.2 min on 32 vCPUs (AMD EPYC).", "VASP, AM05 single point with band energies (28 atoms, 24 k-points, bands at 97 k-points): 9.4 min on 32 vCPUs (AMD EPYC).", "Together these used 8.7 vCPU-hours."]}}